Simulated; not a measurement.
{"formula": "Ag2MgSnS4", "space_group": "I-4", "property": "second-order optical susceptibility", "method": {"name": "r²SCAN perturbation theory to third order, for the electrons at low frequency with the ions held", "program": "The DFT code, with our own scripts for the figures over directions", "known_error": "In our tests on CdTe, ZnGeP₂, GaAs and ZnO, whose gaps in r²SCAN are under 1.5 eV, the largest entries were 1.2, 1.2, 1.35 and 3.2 times those measured with infrared light (ZnO's by Zu et al., arXiv:2304.14532), and a smaller entry was far rougher."}, "notes": ["The response has local fields but no excitons, and keeps r²SCAN's own gap, which is about 1.3 eV on its k-mesh, though a mesh can miss the band edges.", "d is half of χ⁽²⁾, in Voigt's notation with x, y and z along a, b and c. Symmetry, and Kleinman's at low frequency, gives the entries that aren't listed, and all change sign in the inverted crystal.", "A powder's d is Kurtz and Perry's root mean square over orientations, which ignores phase matching. The largest d is a size, without its sign.", "The values leave out spin–orbit coupling.", "The remaining notes are on the crystal's structure and ground state.", "r²SCAN puts Cu's and Ag's filled d levels too high, so such a compound's gap is typically 0.6 to 1.1 eV too narrow, and can close."], "structure": {"cell": {"a": 5.84, "c": 11.212}, "sites": [["Ag", "2a", 0, 0, 0], ["Ag", "2c", 0, 0.5, 0.25], ["Mg", "2b", 0, 0, 0.5], ["Sn", "2d", 0, 0.5, 0.75], ["S", "8g", 0.2305, 0.254, 0.6254]], "relaxed_in": "r²SCAN", "starting_structure": "a calculated one from the Alexandria database"}, "values": {"powder_d_pm_per_V": 10.4, "largest_d_with_pump_and_harmonic_polarised_alike_pm_per_V": 14.3, "light_polarised_for_that_d": "at θ = 55° from z and φ = −41° from x", "d_pm_per_V": {"d14": 12.2, "d31": -1.79}, "refractive_indices_for_light_polarised": {"across c": 2.435, "along c": 2.401}, "miller_ratio_pm_per_V": 0.09}, "ground_state": {"method": "r²SCAN", "program": "dft", "energy_above_hull_meV_per_atom": 5, "magnetic_order": "none"}, "notes_on_the_results": {"notes": ["Miller's ratio is the powder's d over the cube of the mean linear susceptibility. The run bounds its own numerical error at 0.36 pm/V in an entry of d."]}, "run_times": {"this_property": ["r²SCAN DFPT Raman tensors and χ⁽²⁾ with their ground state, 2 runs (8 atoms): 7.9 min (6×6×6 k-mesh, 8×8×8 k-mesh for the field's response in a reduced basis) and 13 min (4×4×4 k-mesh, 6×6×6 k-mesh for the field's response in a reduced basis) on 16 vCPUs."]}}